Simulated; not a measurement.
{"formula": "Na3Ag3HgF8", "space_group": "R-3m", "property": "Bader charges", "method": {"name": "r²SCAN, with Bader's analysis of the density", "program": "our DFT code", "known_error": "In our tests on over 100 crystals, our DFT code's and VASP's mean charges of an element differed by 0.01 e in the median, and by about 0.3 e at most, in perchlorates, where our DFT code's match a calculation with all the electrons."}, "notes": ["Sites are numbered by element in the order of the structure's list, and are given only where an element's atoms differ by 0.05 e or more.", "A Bader charge is not an oxidation state: in a salt it's usually smaller, and in an alloy it also counts how the atoms share the space.", "Our own script averages the atoms' charges, and gives any maximum of the density on a bond between two like atoms of a non-metal or metalloid to those atoms.", "The values leave out spin–orbit coupling.", "The remaining notes are on the crystal's structure and ground state.", "r²SCAN puts Cu's and Ag's filled d levels too high, so such a compound's gap is typically 1 to 2 eV too narrow, and can close."], "values": {"mean_charges_e": {"Na": 0.9, "Ag": 0.75, "Hg": 1.23, "F": -0.77}, "charges_of_unlike_sites_e": {"F1": -0.81, "F2": -0.76}, "mean_basin_volumes_Å3": {"Na": 7.9, "Ag": 19.1, "Hg": 17.0, "F": 14.9}}, "structure": {"cell": {"a": 6.681, "c": 17.07}, "sites": [["Na", "9d", 0.5, 0, 0.5], ["Ag", "9e", 0.5, 0, 0], ["Hg", "3b", 0, 0, 0.5], ["F", "6c", 0, 0, 0.2407], ["F", "18h", 0.1659, 0.8341, 0.5736]], "relaxed_in": "r²SCAN", "starting_structure": "a calculated one from the Alexandria database"}, "ground_state": {"method": "r²SCAN", "program": "our DFT code", "energy_above_hull_meV_per_atom": 42, "magnetic_order": "none"}, "notes_on_the_results": {"notes": ["The remaining notes are on the crystal's structure and ground state.", "The crystal's relaxation began in space group C2/m with 15 atoms in the primitive cell, and ended within 0.03 Å of the higher symmetry of space group R-3m."]}, "run_times": {"this_property": ["Our DFT code, r²SCAN single point with Bader charges (15 atoms, 180 k-points): 13 s on 16 vCPUs (Intel Xeon)."]}}